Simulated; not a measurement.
{"formula": "HgBeTe2", "space_group": "I-42d", "property": "band gap under pressure", "method": {"name": "r²SCAN+rVV10, from cells of slightly less and more volume with the shape and atoms relaxed, at 0 K", "program": "dft", "known_error": "In our tests of r²SCAN on nine mostly stiff crystals without moments, the gap's dE/d ln V was on average 1.0 eV from the measured one and its dE/dP 7 meV per GPa, though a soft crystal's error per GPa can be many times that."}, "notes": ["The slopes leave out spin–orbit coupling, which can change them.", "The remaining notes are on the crystal's structure and ground state.", "The gap in r²SCAN+rVV10 is typically 20 to 30% too narrow, by our tests.", "With spin–orbit coupling a gap in r²SCAN+rVV10 is usually too narrow, so it needn't be nearer the real one than the gap without."], "caution": "Some of these results are doubtful; see the notes after them.", "structure": {"cell": {"a": 6.127, "c": 11.804}, "sites": [["Hg", "4a", 0, 0, 0], ["Be", "4b", 0, 0, 0.5], ["Te", "8d", 0.3021, 0.25, 0.125]], "relaxed_in": "r²SCAN+rVV10", "starting_structure": "a calculated one from the Alexandria database"}, "values": {"gap_slope_with_pressure_meV_per_GPa": null, "gap_slope_with_log_volume_eV": null, "least_direct_gap_slope_with_log_volume_eV": null, "hydrostatic_bulk_modulus_GPa": 51.6}, "ground_state": {"method": "r²SCAN+rVV10", "program": "dft", "energy_above_hull_meV_per_atom": 13, "band_gap_eV": 1.45, "band_gap_with_spin_orbit_eV": 1.18, "magnetic_order": "none"}, "notes_on_the_results": {"notes": ["With 2% less and more volume (steps of 0.02 in ln V), and the shape and atoms relaxed, the pressure changes by +1.08 and −0.99 GPa, which is a bulk modulus of 51.6 GPa. Each 1% of volume changes a by 0.31% and c by 0.39%.", "The r²SCAN+rVV10 gap changes by −31 meV when squeezed and by −57 meV when stretched. Those make no single slope. The squeezed side alone gives a dE/d ln V of 1.54 eV and the stretched side −2.87, and neither counts as a result.", "The least direct gap changes by −30 meV when squeezed and by −77 meV when stretched. Those make no single slope. The squeezed side alone gives a dE/d ln V of 1.51 eV and the stretched side −3.85, and neither counts as a result."]}, "run_times": {"this_property": ["r²SCAN+rVV10 relaxation in a fixed cell, 5 runs (8 atoms, 200 k-points): from 5 s (1 step) to 10 s (3 steps) on 16 vCPUs (AMD EPYC), summing to 36 s.", "r²SCAN+rVV10 single point with band energies, 3 runs (8 atoms, 75 k-points): from 9 s (bands at 38 k-points) to 16 s (bands at 32 k-points) on 4 vCPUs (AMD EPYC), summing to 41 s.", "Together these used 12 vCPU-minutes."]}}